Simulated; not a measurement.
{"property": "binding of a point defect to a dislocation", "host": "Si", "host_structure": "diamond-cubic", "dislocation": "perfect screw dislocation", "burgers_vector": "1/2⟨110⟩, 3.85 Å long", "line": "⟨110⟩", "form": "glide set, reconstructed with a double period, which in r²SCAN lies 0.08 eV/Å above the lowest form found", "defect": "interstitial V", "series": ["Interstitials at the perfect screw dislocation (glide set) in Si, by defect", "Interstitial V at the dislocations of Si, by dislocation", "Interstitial V at the perfect screw dislocation (glide set) in diamond-cubic elements, by host"], "definition": "The defect's energy in the perfect crystal less that at its best place found at the core, each over the same cell without it, so that a positive value means attraction. The defect is defined by the atoms added and removed, and may take any shape. The main value has the Fermi level at the middle of each method's own gap, and on each side the charge that HSE06 makes stable there, among those found. The cores' own bands keep their filling.", "cell": "A periodic cell of 576 atoms, 15.4 Å long along the line, has two straight dislocations of opposite sign. Each lies 19 Å from the nearest other, and the cell was strained to cancel its mean stress, except along the line. They were begun undissociated, and the cell is too small for widely split partials. One dislocation takes the defect.", "method": "Plane-wave PAW DFT in our DFT code, at 0 K, with no vibrations or spin–orbit coupling. Every run has a cutoff of 330 eV (the middle of its fade, and below the program's default for many elements) and Gaussian smearing of 0.01 eV. r²SCAN relaxed the structures, at its own lattice. The values in HSE06 and a dielectric-dependent r²SCAN hybrid (8.5% exact exchange, which is 1/ε∞ in r²SCAN) are single points on those. Each supercell's energy follows our DFT code's search for lower electronic states, magnetic ones included. The reference is a perfect supercell of 576 atoms with the same length along the line. Forces are under 0.02 eV/Å, at the k-point (¼, ¼, ¼). Charged cells have Kumagai and Oba's correction, with r²SCAN's static permittivity (a mean of 11.7), and the two cells are aligned by the potential at the atoms farthest from the cores. A charge counts only where our own test finds its carriers bound to the defect, and not spread through the cell or along a core. A carrier that only a hybrid's own relaxation would trap is missed.", "search": "At the core the learned potential PET-OMat made 96 relaxations, from unlike hollows and other places and from random leaps. At each charge of the main search another learned potential relaxed 76 starts. In 256 more in all, the interstitial had changed places with a near atom. DFT relaxed 38 structures: the lowest of those, and at other charges its own lowest, and some for their likeness to the crystal's best. The perfect crystal was searched likewise, with 3 in DFT.", "known_errors": "This kind of calculation missed its small check against measurements. In Si, r²SCAN binds neutral O 44% and neutral B 90% more strongly than measured, and neutral Au 53% more weakly, though measurements average over sites. A weaker check of sites, mostly against images of nitride alloys, passed with 9 of 10: in eight cases in GaN, AlN and diamond (four from one experiment) r²SCAN puts the solute on the observed side of the core, as its size alone would, and in GaN it picks the dislocation that gathers more Al, but not the one that gathers more Mg. Binding energies in other hosts, and the charge levels, are unchecked. In 15 repeats, a cell with 1.8 times the atoms changed r²SCAN's binding by 0.025 eV (3%) on average, and by up to 0.08 eV (20%) for a charged dopant in GaAs. In 5, a longer line changed it by 0.016 eV (1%) on average. In 29 random cases, two searches from different seeds, one twice as wide and neither with exchanges of atoms, gave main values within 0.05 eV in 25. For a vacancy and an interstitial in SiC they differed by 0.6 and 0.7 eV (19 and 66%). In 6 cases the energy at some charge differed by over 0.1 eV, so the other charges and the levels are less sure. On 67 bindings in 14 semiconductors, r²SCAN in VASP differed by 0.024 eV (2%) on average, and at most by 0.18 eV (43%), for Cu in InP. That leaves out five in which VASP ended in another spin state, and those in which it gave no value. In 58 tests of r²SCAN, PBEsol and RPBE on small cells, these settings gave forces within 0.5% of those at 600 eV with the default cores.", "doubts": ["Some of these results are doubtful; see the notes after them."], "charge": {"at_the_core": 1, "in_the_perfect_crystal": 1}, "binding_energy_eV": {"r²SCAN": 0.41, "HSE06": 0.49, "dielectric-dependent r²SCAN hybrid": 0.44}, "agreement": "All find attraction. They span 0.08 eV, or 18% of their mean size.", "by_charge": {"+3": {"r²SCAN at the core": "leaves holes in a band", "r²SCAN in the perfect crystal": "not calculated"}, "+2": {"r²SCAN at the core": "11 Si at 2.61–3.10 Å, 3.0 μB, but not stable while the clean core is neutral, so the core itself may hold these carriers", "r²SCAN in the perfect crystal": "10 Si at 2.47–2.76 Å, 3.0 μB"}, "+1": {"r²SCAN at the core": "9 Si at 2.60–3.00 Å, 4.0 μB", "r²SCAN in the perfect crystal": "10 Si at 2.47–2.75 Å, 4.0 μB", "binding_eV": {"r²SCAN": 0.41, "HSE06": 0.49}}, "0": {"r²SCAN at the core": "9 Si at 2.60–3.13 Å, 5.0 μB", "r²SCAN in the perfect crystal": "10 Si at 2.48–2.73 Å, 5.0 μB", "binding_eV": {"r²SCAN": 0.69, "HSE06": 0.81}}, "−1": {"r²SCAN at the core": "7 Si at 2.53–2.76 Å, 4.0 μB, but not stable while the clean core is neutral, so the core itself may hold these carriers", "r²SCAN in the perfect crystal": "not calculated"}, "−3": {"r²SCAN at the core": "leaves electrons in a band", "r²SCAN in the perfect crystal": "not calculated"}}, "charge_levels": {"about": "Transitions between the charges that count, in eV above the perfect crystal's valence edge, so with no shallow, hydrogen-like ones. HSE06 has only the charges that r²SCAN makes stable in or near its gap, at the core or in the crystal. The core's are given only within the window in which the clean core stays neutral, as judged by the clean array's bands and by opening a bond to trap two carriers.", "r²SCAN": {"crystal's_gap": 0.77, "in_the_perfect_crystal": {"+2/+1": 0.21, "+1/0": 0.57}, "window": [0.21, 0.57], "at_the_core": {"+1/0": 0.29}, "binding_eV_with_the_Fermi_level_at_the_window's_ends": [0.41, 0.69]}, "HSE06": {"crystal's_gap": 1.15, "in_the_perfect_crystal": {"+2/+1": 0.44, "+1/0": 1.0}, "window": [0.22, 0.95], "at_the_core": {"+1/0": 0.67}, "binding_eV_with_the_Fermi_level_at_the_window's_ends": [0.27, 0.76]}}, "by_place": {"about": "r²SCAN's binding at each unlike place that it relaxed, with the charge +1 there and in the perfect crystal.", "columns": ["x from the core's middle (Å)", "y", "the clean site's volume (% over the crystal's)", "nearest atoms", "binding (eV)"], "rows": [[1.3, -0.6, 4.1, "9 Si at 2.60–3.00 Å", 0.41], [1.2, -0.8, 4.7, "10 Si at 2.68–3.12 Å", 0.4], [-1.3, 0.9, 3.6, "11 Si at 2.64–3.22 Å", 0.39], [0.6, 1.5, 2.0, "8 Si at 2.39–2.89 Å, with 2 μB, for 4 in the crystal", 0.38], [0.8, 1.8, 2.0, "7 Si at 2.35–2.83 Å, with 2 μB, for 4 in the crystal", 0.34], [0.9, 4.0, 0.4, "10 Si at 2.67–3.11 Å", 0.27], [-3.3, -2.1, 1.6, "9 Si at 2.62–2.96 Å", 0.24], [-4.0, -1.9, 1.0, "10 Si at 2.37–2.93 Å, with 2 μB, for 4 in the crystal", 0.19], [-3.8, -4.2, 1.0, "10 Si at 2.45–2.84 Å", 0.19]]}, "structures_in_r²SCAN": {"about": "Of the main states. Atoms are given in Å from the guest, with z along the line, and at the core y normal to {111}. The crystal's nearest neighbours are 2.36 Å apart. An interstitial's clean site is the six nearest atoms of the clean cell. A Löwdin charge depends on its basis, and suits only a comparison of the two places.", "clean_core": {"period_ang": 7.7, "in_7.70_ang_of_line": {"rings_of_3_4_5_or_7_atoms": {"5": 4, "7": 8}, "atoms_without_their_four_usual_neighbours": {}}, "shortest_and_longest_bonds_ang": {"Si–Si": [2.29, 2.52]}, "least_and_greatest_bond_angle_deg": [92, 126]}, "at_the_core": {"ang_from_the_core's_middle": 1.4, "clean_site's_Voronoi_volume_percent_over_the_crystal's": 4.1, "electron's_potential_energy_at_the_clean_site_over_the_far_atoms'_eV": -0.14, "nearest_atoms": "9 Si at 2.60–3.00 Å", "host_atoms_that_moved_over_0.3_bonds": 0, "Lowdin_charge_e": 0.7, "moment_added_to_the_cell_muB": 4.0, "guest's_Hirshfeld_moment_muB": 2.76, "charge_correction_eV": 0.06, "atoms": ["V 0.00 0.00 0.00", "Si -0.50 0.13 2.54", "Si -2.06 1.19 1.16", "Si 2.66 0.12 -0.01", "Si -0.63 -2.15 1.44", "Si 1.57 1.00 -1.96", "Si -2.01 1.14 -1.52", "Si 1.61 1.02 2.06", "Si -0.48 0.04 -2.89", "Si 0.51 -2.92 -0.50", "Si -0.59 -2.26 -2.56", "Si 2.76 -2.22 -0.28", "Si 1.47 3.30 -1.25", "Si -2.82 -2.89 0.80", "Si 0.31 4.12 0.79", "Si -1.94 3.50 1.31"]}, "in_the_perfect_crystal": {"nearest_atoms": "10 Si at 2.47–2.75 Å", "host_atoms_that_moved_over_0.3_bonds": 0, "Lowdin_charge_e": 0.61, "moment_added_to_the_cell_muB": 4.0, "guest's_Hirshfeld_moment_muB": 2.41, "charge_correction_eV": 0.07, "atoms": ["V 0.00 0.00 0.00", "Si -1.17 0.83 2.02", "Si -1.17 0.83 -2.02", "Si 0.00 -2.47 0.00", "Si 2.33 0.82 0.00", "Si 1.12 1.58 1.94", "Si -1.12 -1.58 -1.94", "Si -1.12 -1.58 1.94", "Si 1.12 1.58 -1.94", "Si 2.25 -1.59 0.00", "Si -2.25 1.59 0.00"]}}, "notes_on_the_results": {"doubts": ["With the guest taken out again, the dislocation relaxed up to 0.46 eV below the clean cell in r²SCAN. In every method such a fall is taken off the binding of each state whose core has changed in that way, which the main one's hasn't. A state that is only about halfway there is unsure by the whole fall, and a level includes any difference between its two charges' falls."]}, "run_times": ["r²SCAN relaxation of the host alone in the dipole's cell, with a search for lower electronic states, in our DFT code (576 atoms): 301 s on 32 vCPUs (AMD EPYC).", "a search of a defect's sites and shapes, with the learned potential PET-OMat, 2 runs (576 atoms): 150 to 184 s each on 16 vCPUs (AMD EPYC, Intel Xeon).", "r²SCAN relaxation of the defect in the dipole's cell, with a search for lower electronic states, in our DFT code, 38 runs (577 atoms): 46 to 103 s each on one H100.", "relaxations with a learned potential, and not DFT, 18 runs (577 atoms): 2 to 23 s each on one shared H100.", "r²SCAN relaxation of the host after the guest has left, in the dipole's cell, with a search for lower electronic states, in our DFT code, 5 runs (576 atoms): 25 to 29 s each on one H100.", "HSE06 single point of the defect in the dipole's cell, with a search for lower electronic states, in our DFT code, 6 runs (577 atoms): 68 to 240 s each on one H100.", "HSE06 single point of the host alone in the dipole's cell, with a search for lower electronic states, in our DFT code (576 atoms): 44 s on one H200.", "r²SCAN relaxation of carriers that the clean core traps, in the dipole's cell, with a search for lower electronic states, in our DFT code, 2 runs (576 atoms): 362 to 719 s each on 32 vCPUs (AMD EPYC).", "dielectric-dependent r²SCAN hybrid single point of the defect in the dipole's cell, with a search for lower electronic states, in our DFT code (577 atoms): 204 s on one H100.", "dielectric-dependent r²SCAN hybrid single point of the host alone in the dipole's cell, with a search for lower electronic states, in our DFT code (576 atoms): 59 s on one H200.", "r²SCAN relaxation of the host alone in the perfect supercell, with a search for lower electronic states, in our DFT code (576 atoms): 321 s on 32 vCPUs (AMD EPYC).", "r²SCAN relaxation of the defect in the perfect supercell, with a search for lower electronic states, in our DFT code, 3 runs (577 atoms): 47 to 80 s each on one H100.", "HSE06 single point of the defect in the perfect supercell, with a search for lower electronic states, in our DFT code, 3 runs (577 atoms): 63 to 423 s each on one H100.", "HSE06 single point of the host alone in the perfect supercell, with a search for lower electronic states, in our DFT code (576 atoms): 47 s on one H100.", "dielectric-dependent r²SCAN hybrid single point of the defect in the perfect supercell, with a search for lower electronic states, in our DFT code (577 atoms): 531 s on one H100.", "dielectric-dependent r²SCAN hybrid single point of the host alone in the perfect supercell, with a search for lower electronic states, in our DFT code (576 atoms): 56 s on one H200."]}